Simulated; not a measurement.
{"formula": "SrPdF4", "space_group": "I4/mcm", "property": "band gap under pressure", "method": {"name": "r²SCAN, from cells of slightly less and more volume with the shape and atoms relaxed, at 0 K", "program": "dft", "known_error": "In our tests of r²SCAN on nine mostly stiff crystals without moments, the gap's dE/d ln V was on average 1.0 eV from the measured one and its dE/dP 7 meV per GPa, though a soft crystal's error per GPa can be many times that."}, "notes": ["The remaining notes are on the crystal's structure and ground state.", "In our tests on compounds of Rh, Ir, Pd, Pt or Au with oxygen or a halogen, the gap in r²SCAN was typically 30 to 50% narrower than HSE06's, which may itself be too wide."], "caution": "Some of these results are doubtful; see the notes after them.", "structure": {"cell": {"a": 5.826, "c": 10.68}, "sites": [["Sr", "4a", 0, 0, 0.25], ["Pd", "4d", 0, 0.5, 0], ["F", "16l", 0.1699, 0.6699, 0.1318]], "relaxed_in": "r²SCAN", "starting_structure": "a calculated one from the Materials Project"}, "values": {"gap_slope_with_pressure_meV_per_GPa": 3.9, "gap_slope_with_log_volume_eV": -0.28, "least_direct_gap_slope_with_log_volume_eV": -0.28, "hydrostatic_bulk_modulus_GPa": 72.8}, "ground_state": {"method": "r²SCAN", "program": "dft", "energy_above_hull_meV_per_atom": 0, "band_gap_eV": 1.68, "magnetic_order": "none"}, "notes_on_the_results": {"notes": ["With 2% less and more volume (steps of 0.02 in ln V), and the shape and atoms relaxed, the pressure changes by +1.54 and −1.38 GPa, which is a bulk modulus of 72.8 GPa. Each 1% of volume changes a by 0.39% and c by 0.22%.", "The r²SCAN gap changes by +7 meV when squeezed and by −4 meV when stretched, so dE/d ln V is −0.28 eV and dE/dP is 3.9 meV per GPa.", "The gap stays direct, so the least direct gap has nearly the same slope.", "A slope of under 1 eV in the volume is within the method's error, so even its sign is unsure."]}, "run_times": {"this_property": ["r²SCAN relaxation in a fixed cell, 5 runs (12 atoms, 200 k-points): from 6 s to 9 s (both of those: 1 step) on 16 vCPUs (AMD EPYC), summing to 38 s.", "r²SCAN single point with band energies, 3 runs (12 atoms, 75 k-points, bands at 37 k-points): 8 to 11 s each on 4 vCPUs (AMD EPYC), summing to 27 s.", "Together these used 12 vCPU-minutes."]}}